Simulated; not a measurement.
{"formula": "RbPbPS4", "space_group": "P2_12_12_1", "property": "band gap under pressure", "method": {"name": "r²SCAN+rVV10, from cells of slightly less and more volume with the shape and atoms relaxed, at 0 K", "program": "dft", "known_error": "In our tests of r²SCAN on nine mostly stiff crystals without moments, the gap's dE/d ln V was on average 1.0 eV from the measured one and its dE/dP 7 meV per GPa, though a soft crystal's error per GPa can be many times that."}, "notes": ["The slopes leave out spin–orbit coupling, which can change them.", "The remaining notes are on the crystal's structure and ground state.", "The gap in r²SCAN+rVV10 is typically 20 to 30% too narrow, by our tests.", "With spin–orbit coupling a gap in r²SCAN+rVV10 is usually too narrow, so it needn't be nearer the real one than the gap without."], "caution": "Some of these results are doubtful; see the notes after them.", "values": {"gap_slope_with_pressure_meV_per_GPa": -57.2, "gap_slope_with_log_volume_eV": 1.12, "least_direct_gap_slope_with_log_volume_eV": null, "hydrostatic_bulk_modulus_GPa": 19.5}, "structure": {"cell": {"a": 6.435, "b": 6.712, "c": 17.191}, "sites": [["Rb", "4a", 0.0114, 0.0045, 0.0423], ["Pb", "4a", 0.2117, 0.5262, 0.7302], ["P", "4a", 0.2191, 0.0114, 0.3476], ["S", "4a", 0.0438, 0.5062, 0.0866], ["S", "4a", 0.098, 0.7502, 0.8745], ["S", "4a", 0.1114, 0.2411, 0.8675], ["S", "4a", 0.1511, 0.0336, 0.2304]], "relaxed_in": "r²SCAN+rVV10", "starting_structure": "a measured one from the Crystallography Open Database"}, "ground_state": {"method": "r²SCAN+rVV10", "program": "dft", "energy_above_hull_meV_per_atom": 0, "band_gap_eV": 2.7, "band_gap_with_spin_orbit_eV": 2.38, "magnetic_order": "none"}, "notes_on_the_results": {"notes": ["With 2% less and more volume (steps of 0.02 in ln V), and the shape and atoms relaxed, the pressure changes by +0.41 and −0.38 GPa, which is a bulk modulus of 19.5 GPa. Each 1% of volume changes a by 0.57%, b by 0.27% and c by 0.16%.", "The r²SCAN+rVV10 gap changes by −25 meV when squeezed and by +20 meV when stretched, so dE/d ln V is 1.12 eV and dE/dP is −57.2 meV per GPa.", "The least direct gap changes by −45 meV when squeezed and by +36 meV when stretched. Those make no single slope. The squeezed side alone gives a dE/d ln V of 2.25 eV and the stretched side 1.79, and neither counts as a result."]}, "run_times": {"this_property": ["r²SCAN+rVV10 relaxation in a fixed cell, 8 runs (28 atoms, 60 k-points): from 27 s (3 steps) to 73 s (7 steps) on 16 vCPUs (AMD EPYC), summing to 6.4 min.", "r²SCAN+rVV10 single point with band energies, 3 runs (28 atoms, 18 k-points): from 17 s (bands at 28 k-points) to 26 s (bands at 29 k-points) on 16 vCPUs (AMD EPYC), summing to 68 s.", "Together these used 2.0 vCPU-hours."]}}